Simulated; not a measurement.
{"formula": "ScTaCo4", "space_group": "F-43m", "property": "optical response and colour of a metal", "method": {"name": "r²SCAN", "program": "dft", "known_error": "In our tests on 21 metals, its reflectance near 633 nm missed the measured one by 4 percentage points in the median, but by 19 to 28 in copper, TiN and AuAl₂, and in an earlier test by 38 in VN."}, "notes": ["The spectrum is that of independent particles, without local fields or spin–orbit coupling. The free electrons' damping isn't calculated, but taken as 0.1 eV. The transitions between bands are smeared by 0.1 eV, and their lifetimes, which would smooth peaks and dips, are left out.", "A reflectance is a flat surface's at normal incidence, and the colour is that of its mirror reflection in daylight. They and ε are means over polarisations. The film is free-standing and has that mean ε, and the sunlight is AM1.5G. The sphere is far smaller than the wavelength, and a value for a range is a mean over photon energy.", "These are the figures of the magnetic order that is given, and can change much with that order. The plasma energy and colour can be far off if the moments are false.", "The lowest plasmon is taken as the first energy at which ε₁ rises through zero with an ε₂ under 2, or under 5 if that zero is sharp. The strongest peak of energy loss can lie far higher. Over 8 eV ε₁ often grazes zero, so the plasmon can be many eV wide, and another zero could have counted. Its energy hasn't been tested against measurement.", "The remaining notes are on the crystal's structure and ground state.", "r²SCAN puts the magnetic metals Cr, Fe and Co too low in energy beside many of their compounds, so one that has been made can seem unstable, most of all where that element is among its competing phases.", "r²SCAN can give a metal moments that are too large, or that the real one lacks, and can choose the wrong order."], "values": {"unscreened_plasma_energy_of_free_electrons_eV": 3.07, "lowest_plasmon_eV": 16.28, "interband_onset_eV": null, "reflectance_percent": {"450 nm": 58, "550 nm": 61, "633 nm": 63, "650 nm": 63}, "permittivity_at_633_nm": {"ε1": -2.7, "ε2": 33}, "interband_ε2": {"0.5 eV": 82, "0.75 eV": 58, "1 eV": 49, "1.25 eV": 45, "1.5 eV": 40, "2 eV": 31, "3 eV": 21, "5 eV": 8.5}, "plasmonic_quality_−ε1/ε2_at_633_nm": 0.08, "colour_CIELAB": {"L*": 82, "a*": 0, "b*": 2, "C*": 2}, "sunlight_absorbed_by_an_opaque_piece_percent": 37, "daylight_through_a_10_nm_film_percent": 15, "absorption_of_a_small_sphere_in_water_um2_per_um3": {"400 to 700 nm": 11, "700 to 1350 nm": 3.5}, "mean_interband_ε2_from_800_to_2500_nm": 52}, "structure": {"cell": {"a": 6.801}, "sites": [["Sc", "4a", 0, 0, 0], ["Ta", "4c", 0.25, 0.25, 0.25], ["Co", "16e", 0.625, 0.625, 0.625]], "relaxed_in": "r²SCAN", "starting_structure": "a calculated one from the Alexandria database"}, "ground_state": {"method": "r²SCAN", "program": "dft", "energy_above_hull_meV_per_atom": 70, "magnetic_order": "ferromagnetic"}, "notes_on_the_results": {"notes": ["The mean ε₁ first rises through zero at 0.33 eV, but with an ε₂ of 107 that is too damped to count as a plasmon. The lowest zero that is sharp, or has little loss, is the plasmon at 16.28 eV.", "The mean ε₂ of the transitions between bands is already over 1 at 0.3 eV, the lowest energy that is looked at, so no onset is given. A clear window, in which it stays under 1 just above the plasmon, is looked for only where the plasmon lies under 5 eV.", "The absorption of a small sphere of it in water has no strong, clear peak between 0.5 and 5 eV, but rises to 62 μm² per μm³ by 5 eV. The sphere's plasmon needs ε₁ near −3.5 and a small ε₂."]}, "run_times": {"this_property": ["r²SCAN single point with independent-particle optics (6 atoms, 10×10×10 k-mesh, 107 bands, k·p interpolation between the k-points, spin-polarised): 47 s on 4 vCPUs (AMD EPYC)."]}}